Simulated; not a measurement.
{"formula": "Li2La2Si3", "space_group": "Cmcm", "property": "orbital make-up of the electronic states", "method": {"name": "r²SCAN, with Löwdin's projections of the states", "program": "our DFT code", "known_error": "In our tests on 61 crystals, our DFT code and VASP agreed within 0.05 eV on a centre and 1 point on a share nine times in ten, but another choice of orbitals often changes a share by 10 to 60% of itself, and typically moves a centre by 0.1 eV, or by 0.3 for an early metal's d and 0.7 for a metal's p."}, "notes": ["Our DFT code projects the states on free atoms' orbitals, made orthogonal by Löwdin's method, and our own script averages over energy, so counts and shares are approximate.", "A shell's centre is the mean energy of the middle 80% of its filled states, over all its element's atoms, and its marks are the means around their 10% and 90% points. Its count includes its share of the bonds, so a formally empty shell has one too.", "Energies are from the Fermi level, and states are counted down to −12 eV, or −17 for La 5d and Si 3p. A shell may have gaps between its marks, so its centre is a mean and needn't be a level. Weight in a distant band can pull a mark far out, and the centre too.", "Densities of states are of both spins, and are converged to about 5%, except beside narrow peaks and in dips. Those at the Fermi level are averaged over about 0.1 eV, so beside a steep edge they take in its tail.", "The rest of the states lies in shells that aren't named, such as most elements' outer s, or in no orbital, as between the atoms. Most metals' empty p shells aren't projected on, so their neighbours' counts and shares take in part of that weight.", "The d shell of La is wide enough to take in part of the neighbours' states, so its weight in the filled states and at the Fermi level can be too high.", "The f shell of La is empty in the free atom, so its count is mixed in from other states, and its weight in the filled states and at the Fermi level depends much on the projection."], "values": {"filled_shells": {"La 5d": {"electrons_per_atom": 2.2, "centre_eV": -2.16, "lower_mark_eV": -6.7, "upper_mark_eV": -0.6}, "La 4f": {"electrons_per_atom": 0.1, "centre_eV": -1.53, "lower_mark_eV": -4.8, "upper_mark_eV": -0.4}, "Si 3p": {"electrons_per_atom": 3.1, "centre_eV": -2.2, "lower_mark_eV": -5.3, "upper_mark_eV": -0.8}}, "states_at_the_fermi_level_per_eV_per_atom": 0.14, "mean_states_per_eV_per_atom_in_ranges_from_the_fermi_level": {"−1.5 to 0 eV": 0.54, "−0.3 to 0 eV": 0.13, "0 to 0.3 eV": 0.25, "0 to 1.5 eV": 0.39}, "shares_at_the_fermi_level_percent": {"La 5d": 48, "Si 3p": 35, "La 4f": 9, "the rest": 7}, "states_at_the_fermi_level_per_eV_per_atom_of_its_element": {"La 5d": 0.23, "La 4f": 0.043, "Si 3p": 0.11}}, "structure": {"cell": {"a": 4.524, "b": 18.851, "c": 6.927}, "sites": [["Li", "8f", 0, 0.1878, 0.0605], ["La", "4c", 0, 0.3396, 0.25], ["La", "4c", 0, 0.5524, 0.25], ["Si", "4c", 0, 0.7196, 0.25], ["Si", "8f", 0, 0.0563, 0.578]], "relaxed_in": "r²SCAN", "starting_structure": "a calculated one from the Materials Project"}, "ground_state": {"method": "r²SCAN", "program": "our DFT code", "energy_above_hull_meV_per_atom": 0, "magnetic_order": "none"}, "notes_on_the_results": {"notes": ["Within 1.5 eV of the Fermi level the density of states, per eV and atom and averaged over about 0.1 eV, is highest (0.95) at the lower end of that range. Within 1.5 eV of the Fermi level it is lowest (0.11) at −0.05 eV."]}, "run_times": {"this_property": ["Our DFT code, r²SCAN single point with density of states (14 atoms, 320 k-points, 2,250-point k-mesh for the density of states): 44 s on 16 vCPUs (AMD EPYC)."]}}